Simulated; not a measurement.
{"step": "Mo(N(CH3)2)4* → Mo(CH3NCH2)(N(CH3)2)3* + H*", "covered_by": "N(CH3)2*, 3 in the cell, or 1.7 a nm²", "face": "Mo(110)", "about": "Part of a network of reactions for the thermal atomic layer deposition of Mo on itself. The slab was cut from the crystal at rev-vdW-DF2's lattice (a = 3.149 Å), and is 6.7 Å thick, with its lowest 50% of atoms held. In rev-vdW-DF2's tests of this slab with Cl, CO and an adatom, a finer k-mesh than the energies' moved an energy of adsorption by up to 0.03 eV (1.5%), a wider cell (where the site was the same) by 0.02 eV (0.8%), and more held layers by 0.02 eV (0.9%), where the percentages are of those energies' mean size. ", "method": "Plane-wave PAW DFT in our DFT code. rev-vdW-DF2 made the structures and vibrations, from starts that learned potentials proposed, and r²SCAN+rVV10, optB88-vdW and RPBE are single points on those structures. optB88-vdW is close kin to rev-vdW-DF2, so their agreement shows little. RPBE has no dispersion, so it binds large fragments too weakly, to the slab and to each other. A star marks what is adsorbed. Energies are electronic, with no zero-point energy unless they say so. PET-MAD ran with D3 dispersion. The slab is Mo100, with its lowest 50 atoms held, in a cell of 1.75 nm² by 25 Å, with a dipole correction. Its k-mesh is 2×2 shifted for structures and 3×3 for energies, which are extrapolated from a Gaussian smearing of 0.2 eV. Each energy had a search for lower electronic states. rev-vdW-DF2's also tested for a magnet, and the other methods have spin only where it found one. In a bond or a structure the slab's atoms are marked (s) and the layer's (l), and z is from the slab's highest atom under the layer alone. Atoms count as bonded within 1.22 times the sum of their covalent radii plus 0.1 Å, and hollows of different stacking aren't told apart. Wavenumbers are with the slab held still, so by the reduced mass the stretch of a bond to one of its atoms is too low, by up to about half where that atom is much the lighter. The layer is held still too, so the stretch of a heavy atom's bond to one of its light atoms can be several times too low. The layer's copies are spectators, and whatever the equation names is added to them. Every structure has that same count, which stay whole on the slab but are arranged anew, and its energy is taken against the layer alone, as its own search arranged it, which needn't be the lowest way. What is added can squeeze the spectators into the rest of a small cell, which can cost more than on a wide face at this coverage. Only a metal atom that is added, bare or in a complex, may bond to spectators, and not if one of its ligands is their like. Any other bond to one counts as another species, and so as another step. Whether such a layer would form, or last at a process's temperature, isn't tested here. Each reactant and product is at its lowest found, in a cell of its own with the whole layer. But Mo(N(CH3)2)4* was sought by landing the free molecule, so a lower form may lie behind a barrier. A path may pass through such a form, and the values still count from the given one.", "the_layer_alone_in_rev-vdW-DF2": {"copies_by_their_bonds": {"N to 2 Mo": 3}}, "search": "The learned potential PET-MAD began 18 scans and 40 guesses with the bonds half made, tried tops in 64 further arrangements of the spectators, and refined the lowest. DFT tried 3 of its lowest paths, and a lower one may exist. Moves between sites, of the spectators too, are taken to be faster than the step.", "known_errors": ["Against 15 barriers of small molecules on Ru, Rh, Ir and NiAl, derived from measurements (three are those of functionals that match molecular beams, one of them RPBE), the mean absolute error was 0.41 eV (46% of the mean size) in rev-vdW-DF2, 0.50 (55%) in r²SCAN+rVV10, 0.35 (39%) in optB88-vdW and 0.16 (18%) in RPBE. On average rev-vdW-DF2 put the 7 from the gas 0.56 eV (77%) too low, the 5 splittings on the surface 0.29 eV (31%) too low and the 3 recombinations 0.28 eV (22%) too high. In rev-vdW-DF2, 29 differences between them of over 0.2 eV (0.87 on average) were 58% off, and 86% had the right sign. So rev-vdW-DF2 missed our pass mark (0.2 eV and 25%, with differences under 50% off and 85% right in sign). RPBE met it. Trends between faces are barely tested. No measured case had a halogen, a precursor or a large ligand, or was on Mo or a silicide.", "In all 26 whole reactions that were checked against tabulated enthalpies (of metal halides, carbonyls and RuO₄), all four methods put the way from the gaseous precursor to the film too far uphill, by a mean 1.6 to 1.9 eV a molecule (47% to 57% of the mean size). Their spread doesn't show this error, and how it's shared among the steps is unknown.", "That check is of clean faces. Among spectators only two values were checked, water's binding among O on Ru and CO's barrier to burning among O on Rh (with 0.44 of a layer, against the measured 0.5), and the mean absolute error was 0.18 eV (20% of the mean size) in rev-vdW-DF2, 0.33 (37%) in r²SCAN+rVV10, 0.18 (21%) in optB88-vdW and 0.27 (30%) in RPBE. These are too few for a pass.", "A lower arrangement may exist. A fragment that is no step's reactant has seldom had such a start.", "Of 161 random states and tops on covered faces, a search twice as long from another seed found one lower by over 0.1 eV for 29 (18%), by 1.12 eV at most, and only a higher one for 25. It found one for 1 of the 2 that had none.", "In 14 random cases with no spin in the narrower cells, VASP's r²SCAN+rVV10 gave the saddles' heights over their two ends within 0.008 eV of this program's on average (1.0% of their mean size), and 0.04 eV at worst."], "outcome": "The top is a saddle that was converged on DFT's forces, with a negative curvature along its mode. DFT relaxations from its two sides gave the structures before and after it. Those could stop at 0.05 eV/Å, so either may be a shelf and no true minimum.", "top_above_the_reactants_eV": {"covered": {"rev-vdW-DF2": 0.4, "r²SCAN+rVV10": 0.42, "optB88-vdW": 0.5, "RPBE": 0.5, "range": "0.10 eV, 22% of their mean size (0.10 eV without RPBE)"}, "clean": {"rev-vdW-DF2": 0.39, "r²SCAN+rVV10": 0.44, "optB88-vdW": 0.45, "RPBE": 0.21}}, "top_above_the_free_molecule_eV": {"covered": {"rev-vdW-DF2": -3.23, "r²SCAN+rVV10": -3.56, "optB88-vdW": -3.19, "RPBE": 0.73, "range": "4.29 eV, 160% of their mean size (0.37 eV without RPBE)", "signs": "differ, but only by RPBE's"}, "clean": {"rev-vdW-DF2": -3.62, "r²SCAN+rVV10": -3.97, "optB88-vdW": -3.53, "RPBE": -0.26}}, "rise_of_the_top_from_the_clean_face_eV": {"rev-vdW-DF2": 0.39, "r²SCAN+rVV10": 0.4, "optB88-vdW": 0.34, "RPBE": 0.99, "range": "0.65 eV, 123% of their mean size (0.06 eV without RPBE)", "signs": "agree"}, "entrance": "PET-MAD pressed the molecule through the layer onto the slab and lifted it off in several ways, and DFT relaxed only the highest point of the lowest one or two, with the height of its centre held and springs that keep its bonds from stretching far, which can raise it. A point whose layer then moved by over 0.8 Å is passed over, so the easiest way in may be lower. It lay 5.1 Å from the slab, and at -0.32 eV against the free molecule in rev-vdW-DF2. So no clear barrier over the gas was seen, but the potential may hide one further in. The layer moved by up to 0.3 Å in that relaxation, so a point further in may lie higher.", "rates": {"about": "By transition-state theory, at kT/h over the highest in free energy of the top and the two sides, with no tunnelling, diffusion or count of equivalent paths. Where two fragments meet, a constant is per site, and is to be multiplied by both coverages. The adsorbate's atoms vibrate harmonically on a rigid slab, with imaginary modes and those under 50 cm⁻¹ raised to that, which understates the entropy of what is loosely bound. They leave out the layer's own vibrations and the entropy of its arrangements. The products apart have no energy here, so no rise to them is counted.", "°C": [200, 300, 400], "forward": {"rev-vdW-DF2_zero_point_change_to_the_top_eV": -0.19, "rev-vdW-DF2_prefactor_over_the_top_at_300_°C_per_s": "1.9e+12", "log10_rate_constant_per_s": {"rev-vdW-DF2": [10.0, 10.4, 10.7], "r²SCAN+rVV10": [9.8, 10.2, 10.6], "optB88-vdW": [9.0, 9.6, 10.0], "RPBE": [8.9, 9.6, 10.0], "range": [1.1, 0.8, 0.7], "range_without_RPBE": [1.0, 0.8, 0.7]}}, "from_the_gas": {"about": "Of an ideal gas that is trapped at every collision, and then either leaves or takes this step, on 15 sites a nm². It assumes a free way to where the path begins, which may be a ready hole in the layer, so the real chance may be orders of magnitude lower.", "collisions_per_site_and_s_at_10_Pa": [4900.0, 4400.0, 4100.0], "log10_chance_per_collision_if_the_way_in_is_free": {"rev-vdW-DF2": [0.0, 0.0, 0.0], "r²SCAN+rVV10": [0.0, 0.0, 0.0], "optB88-vdW": [0.0, 0.0, 0.0], "RPBE": [-15.6, -14.5, -13.7], "range": [15.6, 14.5, 13.7], "range_without_RPBE": [0.0, 0.0, 0.0]}}}, "in_rev-vdW-DF2": {"apart": {"Mo(N(CH3)2)4*": "Mo to 4 Mo; N to 1 Mo (×3)"}, "along_the_path": {"before": {"eV_against_the_top_on_the_structures_mesh": -0.35, "parting_C20–H21_Å": 1.13, "bonded": "Mo to 4 Mo; N to 1 Mo (×3); C to 1 Mo; H to 1 Mo"}, "top": {"eV_against_the_top_on_the_structures_mesh": 0.0, "parting_C20–H21_Å": 1.47, "bonded": "Mo to 4 Mo; N to 1 Mo (×3); C to 1 Mo; H to 1 Mo"}, "after": {"eV_against_the_top_on_the_structures_mesh": -1.38, "parting_C20–H21_Å": 2.67, "bonded": "Mo to 4 Mo; N to 1 Mo (×3); C to 3 Mo; H to 3 Mo; H to 1 Mo"}}, "at_the_top": {"bonds_to_the_slab_Å": {"Mo1–Mo(s)": [2.54, 2.82, 2.95, 3.07], "N6–Mo(s)": [2.15], "C20–Mo(s)": [2.3], "H21–Mo(s)": [1.84], "N24–Mo(s)": [2.25], "N33–Mo(s)": [2.23]}, "own_bonds_Å": {"Mo1–N6": 2.41, "C2–N6": 1.47, "N6–C7": 1.47, "Mo1–N15": 2.0, "C11–N15": 1.45, "N15–C16": 1.44, "Mo1–N24": 2.17, "C20–N24": 1.45, "N24–C25": 1.48, "Mo1–N33": 2.23, "C29–N33": 1.48, "N33–C34": 1.47}, "bader_charge_e": -1.29, "bader_charges_e": {"Mo1": 1.12, "C2": 0.3, "N6": -1.08, "C7": 0.29, "C11": 0.32, "N15": -1.05, "C16": 0.35, "C20": 0.08, "N24": -1.1, "C25": 0.29, "C29": 0.3, "N33": -1.07, "C34": 0.29}, "work_function_eV": {"the_layer_alone": 3.85, "with_it": 3.18}, "wavenumbers_cm-1": "1153i 60 69 82 86 97 114 122 142 153 162 168 184 189 200 213 224 231 239 244 256 265 271 289 310 312 327 336 349 361 383 403 413 458 471 499 504 509 525 610 708 893 898 911 919 973 993 1020 1036 1038 1046 1047 1060 1067 1085 1089 1093 1098 1107 1117 1153 1155 1164 1165 1221 1324 1347 1363 1373 1375 1376 1380 1385 1392 1397 1401 1403 1419 1420 1427 1429 1431 1435 1436 1448 1450 1464 1650 2545 2695 2696 2752 2812 2821 2833 2836 2842 2848 2853 2858 2865 2875 2878 2909 2922 2937 2958 2982 3020 3042 3123", "to_the_nearest_spectators_Å": ["H31–H(l) 2.19", "H18–H(l) 2.25", "H10–H(l) 2.41"], "structure_Å": "Mo1 0.00 0.00 2.12; C2 3.03 -1.02 2.81; H3 3.21 0.01 2.48; H4 2.98 -1.04 3.92; H5 3.92 -1.64 2.52; N6 1.81 -1.58 2.22; C7 1.76 -2.97 2.69; H8 1.81 -3.03 3.80; H9 0.86 -3.50 2.34; H10 2.66 -3.53 2.31; C11 0.60 0.61 4.81; H12 0.25 1.48 5.40; H13 1.41 0.12 5.39; H14 -0.24 -0.11 4.75; N15 1.06 1.01 3.49; C16 2.09 2.01 3.56; H17 1.72 2.96 4.01; H18 2.47 2.23 2.55; H19 2.94 1.67 4.19; C20 -3.03 -1.51 2.09; H21 -3.46 -0.31 1.37; H22 -3.38 -2.57 1.91; H23 -3.54 -1.24 3.04; N24 -1.58 -1.48 2.19; C25 -1.25 -2.39 3.31; H26 -1.39 -3.45 3.01; H27 -1.92 -2.18 4.16; H28 -0.22 -2.26 3.65; C29 -2.61 1.46 3.28; H30 -2.18 1.47 4.31; H31 -3.31 2.31 3.20; H32 -3.19 0.54 3.16; N33 -1.55 1.59 2.27; C34 -0.96 2.91 2.57; H35 -0.64 2.98 3.63; H36 -0.02 3.08 1.99; H37 -1.70 3.73 2.39; Mo(s) -1.06 -1.53 0.00; Mo(s) -1.96 1.23 0.10; Mo(s) 1.62 -1.40 0.09; Mo(s) 0.76 1.09 -0.04; Mo(s) -3.81 -1.39 -0.08; H(l) -5.47 2.18 3.50; H(l) 2.95 4.39 2.16; H(l) 4.36 -4.91 3.33"}}, "notes": ["In RPBE the reactant lies above the free molecule at this structure, so barriers and rates from that state mean little there."], "doubts": ["Some of these results are doubtful; see the notes after them."], "notes_on_the_results": {"doubts": ["In rev-vdW-DF2 1 of 4 starts of Mo(N(CH3)2)4* on the clean face didn't stay as they were. The lowest of those became Mo(N(CH3)2)3* + N(CH3)2*, 0.15 eV above the given state, which may be short-lived."]}, "run_times": ["a search for a fragment's layers with the learned potential PET-MAD (217 atoms): 5,768 s on 16 vCPUs (AMD EPYC).", "anneals by molecular dynamics, and relaxations with a learned potential, and not DFT (127 atoms): 140 s on one shared H100.", "relaxations with a learned potential, and not DFT (127 atoms): 2 s on one shared H100.", "rev-vdW-DF2 relaxation of a slab in our DFT code, 4 runs (127 atoms): 183 to 674 s each on 16 vCPUs (AMD EPYC, Intel Xeon).", "rev-vdW-DF2 single point on a slab in our DFT code, with a search for lower electronic states, 2 runs (127 atoms): 65 to 1,204 s each on 16 vCPUs (AMD EPYC, Intel Xeon).", "a search for a fragment's poses with the learned potential PET-MAD (137 atoms): 849 s on 16 vCPUs (AMD EPYC).", "a search for a step's saddles with the learned potential PET-MAD, 2 runs (137 to 164 atoms): 700 to 2,710 s each on 16 vCPUs (AMD EPYC, Intel Xeon).", "a search for a fragment's poses among spectators with the learned potential PET-MAD (164 atoms): 2,399 s on 16 vCPUs (AMD EPYC).", "rev-vdW-DF2 search for a saddle and its ends in our DFT code, with the learned potential PET-MAD choosing the steps (164 atoms): 5,529 s on 16 vCPUs (Intel Xeon).", "r²SCAN+rVV10 single point on a slab in our DFT code, with a search for lower electronic states, 2 runs (127 to 164 atoms): 257 to 622 s each on 16 vCPUs (AMD EPYC, Intel Xeon).", "optB88-vdW single point on a slab in our DFT code, with a search for lower electronic states, 2 runs (127 to 164 atoms): 186 to 238 s each on 16 vCPUs (Intel Xeon).", "RPBE single point on a slab in our DFT code, with a search for lower electronic states, 2 runs (127 to 164 atoms): 202 to 359 s each on 16 vCPUs (Intel Xeon).", "a run of our DFT code that needed more memory (164 atoms): 678 s on 16 vCPUs (Intel Xeon).", "rev-vdW-DF2 single point on a slab in our DFT code, with a search for lower electronic states (164 atoms): 1,081 s on 32 vCPUs (Intel Xeon).", "rev-vdW-DF2 force constants of an adsorbate by finite differences in our DFT code, 7 runs (164 atoms): 1,083 to 2,281 s each on 16 vCPUs (AMD EPYC, Intel Xeon)."]}